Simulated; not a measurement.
{"material": "amorphous SiO₂/largely crystalline HfO₂ with an oxide layer of 75% Ge and 25% Gd", "family": "dipole layers between amorphous silica and largely crystalline hafnia", "design": {"dopant": "Gd", "codopant": "Ge", "share": 75}, "added_cations_1e14_per_cm2": {"Gd": 1.81, "Ge": 5.44}, "method": "Learned potentials made this structure. NEP89 quenched the two films, and PET-MAD relaxed them, and then, with every mass set to 25 u, melted the middle of the stack at 5000 K, held it at 3200 K for 4.5 ps, cooled it to 1400 K in 9 ps and then to 100 K, and relaxed it. r²SCAN in VASP at 420 eV (PAW, Γ point, dipole correction) then relaxed it for up to 12 steps, towards 0.12 eV/Å. Atoms tagged 0 stayed where the potentials put them, and those tagged 2 moved as one body. A threshold shift is the vacuum step of a blank, which is the same stack with a layer of HfO₂, less this stack's. The learned potential is poor for open 4f shells, so it melted Y in place of Gd, and only the DFT relaxation tells the two apart. There Gd is trivalent, with its 4f electrons held in the core, so their levels are left out of the gap. Our DFT code has no PAW file of Eu, Gd or Yb with 4f in the core, so VASP calculated these cells. The undoped ones are our DFT code's.", "check_against_measurements": "This method missed its check: for six elements, differences between mean shifts were 0.32 V off, where 0.25 was allowed and predicting no change gives 0.44. That supports a large change's direction, and not its size. The other quantities are unchecked. Measured with Gd alone, in other stacks: about −0.35 V from a cap of unknown dose, though +0.11 V without the gate's silicon overlayer (Caraveo-Frescas et al., Applied Physics Letters, 2012). No measured shift was compared for Ge.", "limits": "There is no silicon channel, gate metal or fixed charge, and the layer was put at the interface by hand. The potentials have no explicit long-range electrostatics. PET-MAD's energies favour large dipoles more than r²SCAN's do, so it probably exaggerates differences between layers. The slab's free faces can set its gap. The melt's height is fixed by an assumed volume for each oxide, which the added thickness mostly repeats.", "note": "This is one small glass. Its step scatters from glass to glass by 0.6 to 1.2 V, depending on the layer, so only the mean of many is a prediction. A state's shares are of its weight inside VASP's PAW spheres, and another division would give other shares.", "zero_of_the_shifts": "The blank only adds HfO₂ to HfO₂, which should shift nothing, yet its vacuum step lies 0.26 ± 0.05 V from that of the stack with no layer, for an unknown cause. So the zero of these shifts is unsure by about that much, and those from the blank were mostly more negative than the measured ones. This layer's mean shift is negative from the blank and positive from the stack with no layer, so the calculation doesn't show which way it moves a threshold.", "threshold_shift_of_all_cells_V": {"mean": -0.176, "standard_error": 0.08, "cells": 125, "mean_from_the_stack_with_no_layer": 0.092}, "r2SCAN": {"vacuum_step_hafnia_less_silica_eV": -0.807, "slab_gap_eV": 3.983, "highest_filled_state_shares": {"O": 0.93, "Si": 0.0, "Hf": 0.06, "Ge": 0.0, "Gd": 0.0}, "lowest_empty_state_shares": {"O": 0.43, "Si": 0.04, "Hf": 0.22, "Ge": 0.27, "Gd": 0.05}, "threshold_shift_V": -0.469, "largest_force_left_eV_per_angstrom": 0.153, "dopants": {"Gd": {"effective_coordination_number": 5.13, "oxygen_bond_angstrom": 2.279, "share_of_its_oxygens_on_Si": 0.18, "share_of_its_oxygens_on_Hf": 0.82}, "Ge": {"effective_coordination_number": 4.27, "oxygen_bond_angstrom": 1.793, "share_of_its_oxygens_on_Si": 0.12, "share_of_its_oxygens_on_Hf": 0.79}}, "Si_O_Si_bridges": 43, "oxygens_on_one_Si": 10, "O_O_bonds": 0}, "structure_from_the_learned_potentials": {"cell_angstrom": [10.5, 10.5, 29.0], "elements": "O O O O O O Si O Si Si Si O O O O O Si Si Si O O O O O O Si Si Si O O O Si O O O O Si O O O O Si O O O O Si Si O O Si Si O O Si O O O O O Si Si Si Si O O O Si O O O Si O O Hf O O Hf Hf Hf O O O Hf O O O O Hf O O O Hf O O Hf O O O O Hf O Hf O O Hf O O O O O O Hf Hf Hf O Hf Hf O O O Hf Hf O Hf O O O Hf O Hf O O O O O O O O Hf Hf O O Hf O Ge Ge Ge O O O O Ge O O O Gd Ge O O O O O O Gd O Ge", "tags": "01000110010010111010110110011101111010000110111101110000110000011010101022221112112112212212212122211122122221112211111112221112121121212122221111111111111111111111111", "positions_angstrom": [[2.609, 7.785, 8.173], [7.25, 4.914, 11.191], [5.663, 5.964, 8.39], [4.306, 8.141, 6.225], [8.296, 1.01, 6.062], [5.489, 6.946, 11.563], [8.225, 0.493, 11.008], [8.242, 5.737, 7.385], [5.286, 4.387, 8.324], [10.384, 3.246, 11.957], [10.488, 8.053, 6.339], [6.395, 3.799, 7.315], [3.497, 2.972, 11.599], [2.153, 3.563, 5.605], [5.306, 3.671, 9.767], [1.3, 9.64, 9.375], [2.526, 4.229, 11.195], [8.825, 5.439, 5.899], [1.275, 8.06, 9.056], [3.838, 4.085, 7.662], [4.958, 1.144, 10.261], [3.356, 5.579, 11.095], [0.274, 1.742, 5.895], [7.805, 2.075, 10.893], [3.178, 2.099, 14.441], [6.728, 1.001, 6.392], [0.624, 3.317, 6.139], [4.311, 1.002, 14.986], [7.569, 6.989, 9.746], [9.745, 0.318, 10.515], [6.477, 1.127, 8.02], [5.818, 0.23, 9.199], [1.221, 4.2, 12.181], [7.079, 10.193, 10.138], [5.962, 2.985, 12.247], [6.797, 8.0, 7.409], [0.856, 3.196, 9.187], [1.538, 8.068, 5.821], [9.853, 0.628, 8.089], [2.889, 5.972, 6.15], [6.051, 10.086, 5.968], [1.362, 7.639, 12.105], [1.338, 1.659, 9.308], [4.785, 4.361, 5.245], [5.3, 1.614, 18.479], [2.054, 4.114, 9.679], [4.941, 2.621, 10.943], [0.33, 0.399, 9.341], [9.567, 6.902, 5.601], [10.173, 3.3, 10.322], [4.056, 6.516, 12.197], [7.029, 6.526, 11.217], [9.976, 4.324, 5.569], [4.895, 9.647, 8.29], [7.15, 6.618, 8.202], [6.222, 2.207, 5.408], [0.407, 10.483, 14.534], [1.167, 7.276, 10.486], [7.487, 4.775, 5.136], [0.604, 3.731, 7.694], [3.409, 4.463, 6.128], [5.507, 8.925, 6.971], [6.265, 3.812, 5.694], [7.521, 3.431, 11.767], [2.997, 7.752, 12.386], [0.049, 7.833, 7.991], [8.919, 3.654, 12.592], [2.859, 7.511, 6.59], [7.882, 7.25, 12.4], [9.984, 9.557, 5.99], [8.316, 3.291, 16.121], [9.77, 0.587, 6.482], [8.883, 3.623, 21.85], [1.89, 8.874, 21.857], [7.133, 10.287, 22.335], [3.633, 1.228, 23.864], [3.607, 4.392, 16.167], [7.41, 8.292, 17.328], [1.867, 3.72, 19.764], [5.385, 2.375, 23.438], [4.891, 5.664, 18.376], [0.457, 7.609, 19.061], [3.638, 8.919, 23.815], [2.09, 8.67, 19.794], [7.612, 7.924, 19.491], [1.886, 6.152, 22.047], [7.136, 6.478, 23.859], [10.452, 10.006, 20.214], [7.135, 5.037, 22.334], [1.886, 3.624, 21.853], [7.129, 2.732, 20.131], [5.388, 3.621, 21.851], [3.634, 10.287, 22.339], [7.707, 10.494, 20.152], [8.885, 8.872, 21.853], [0.212, 5.822, 14.988], [0.136, 6.478, 23.862], [5.384, 0.9, 22.05], [7.135, 1.229, 23.86], [6.654, 5.392, 20.171], [1.151, 1.95, 14.609], [2.085, 5.288, 18.259], [8.884, 2.375, 23.435], [3.636, 3.67, 23.809], [3.694, 4.36, 20.26], [1.887, 7.623, 23.439], [1.885, 0.902, 22.049], [0.134, 1.23, 23.862], [3.637, 6.476, 23.86], [3.402, 7.19, 16.348], [6.294, 4.86, 15.088], [7.676, 6.283, 17.215], [0.135, 10.289, 22.338], [3.635, 5.037, 22.334], [8.75, 1.832, 20.039], [9.121, 9.241, 17.945], [5.597, 3.844, 19.525], [5.557, 7.137, 19.691], [8.778, 5.903, 14.703], [0.353, 5.115, 20.144], [6.705, 10.173, 16.636], [5.386, 7.624, 23.435], [1.885, 2.375, 23.437], [0.134, 8.92, 23.813], [3.504, 0.695, 18.418], [3.595, 7.458, 19.95], [4.617, 10.218, 14.123], [8.885, 0.899, 22.047], [4.659, 3.987, 14.607], [5.383, 8.872, 21.851], [6.72, 1.626, 17.078], [2.532, 2.324, 18.581], [5.386, 6.149, 22.045], [10.08, 4.982, 17.403], [7.133, 8.92, 23.81], [3.416, 10.263, 20.196], [7.135, 3.671, 23.812], [5.53, 2.083, 15.31], [0.132, 3.671, 23.809], [0.135, 5.039, 22.335], [8.886, 7.624, 23.438], [8.886, 6.151, 22.048], [10.456, 2.723, 19.242], [9.998, 2.896, 17.219], [0.548, 3.757, 15.228], [7.974, 7.356, 14.149], [7.336, 4.75, 16.492], [3.537, 5.763, 17.265], [6.687, 7.825, 15.221], [8.54, 1.601, 18.005], [8.426, 10.463, 12.558], [6.401, 3.724, 17.626], [9.883, 9.759, 13.304], [0.315, 1.919, 12.763], [4.188, 5.563, 13.493], [9.16, 8.635, 14.475], [0.406, 9.383, 16.666], [0.404, 5.97, 18.565], [3.809, 0.34, 16.406], [2.101, 9.653, 18.032], [5.528, 8.247, 17.985], [0.55, 7.253, 16.225], [0.6, 1.418, 16.496], [0.558, 9.048, 12.232], [4.76, 8.774, 15.794], [0.781, 6.627, 13.237], [8.875, 9.169, 19.814]]}, "structure_after_r2SCAN": {"cell_angstrom": [10.5, 10.5, 29.0], "elements": "O O O O O O Si O Si Si Si O O O O O Si Si Si O O O O O O Si Si Si O O O Si O O O O Si O O O O Si O O O O Si Si O O Si Si O O Si O O O O O Si Si Si Si O O O Si O O O Si O O Hf O O Hf Hf Hf O O O Hf O O O O Hf O O O Hf O O Hf O O O O Hf O Hf O O Hf O O O O O O Hf Hf Hf O Hf Hf O O O Hf Hf O Hf O O O Hf O Hf O O O O O O O O Hf Hf O O Hf O Ge Ge Ge O O O O Ge O O O Gd Ge O O O O O O Gd O Ge", "tags": "01000110010010111010110110011101111010000110111101110000110000011010101022221112112112212212212122211122122221112211111112221112121121212122221111111111111111111111111", "positions_angstrom": [[2.609, 7.785, 8.173], [7.27, 4.992, 11.19], [5.663, 5.964, 8.39], [4.306, 8.141, 6.225], [8.296, 1.01, 6.062], [5.62, 7.114, 11.431], [8.224, 0.549, 11.026], [8.242, 5.737, 7.385], [5.286, 4.387, 8.324], [10.42, 3.407, 11.907], [10.488, 8.053, 6.339], [6.395, 3.799, 7.315], [3.487, 3.094, 11.505], [2.153, 3.563, 5.605], [5.373, 3.679, 9.752], [1.296, 9.672, 9.336], [2.562, 4.386, 11.109], [8.825, 5.439, 5.899], [1.276, 8.086, 9.037], [3.838, 4.085, 7.662], [4.945, 1.182, 10.259], [3.45, 5.7, 10.941], [0.274, 1.742, 5.895], [7.784, 2.126, 10.91], [3.473, 2.444, 14.169], [6.728, 1.001, 6.392], [0.624, 3.317, 6.139], [4.639, 1.36, 14.651], [7.681, 7.006, 9.683], [9.736, 0.388, 10.504], [6.477, 1.127, 8.02], [5.809, 0.245, 9.211], [1.242, 4.404, 12.084], [7.072, 10.237, 10.172], [5.953, 3.095, 12.231], [6.797, 8.0, 7.409], [0.863, 3.249, 9.188], [1.538, 8.068, 5.821], [9.853, 0.628, 8.089], [2.889, 5.972, 6.15], [6.051, 10.086, 5.968], [1.489, 7.781, 12.013], [1.327, 1.708, 9.342], [4.785, 4.361, 5.245], [5.585, 2.027, 18.094], [2.058, 4.202, 9.614], [4.938, 2.667, 10.93], [0.332, 0.437, 9.344], [9.567, 6.902, 5.601], [10.16, 3.426, 10.283], [4.163, 6.691, 11.999], [7.146, 6.613, 11.162], [9.976, 4.324, 5.569], [4.895, 9.647, 8.29], [7.15, 6.618, 8.202], [6.222, 2.207, 5.408], [0.706, 10.651, 14.318], [1.185, 7.293, 10.453], [7.487, 4.775, 5.136], [0.604, 3.731, 7.694], [3.409, 4.463, 6.128], [5.507, 8.925, 6.971], [6.265, 3.812, 5.694], [7.537, 3.506, 11.755], [3.131, 7.949, 12.15], [0.049, 7.833, 7.991], [8.946, 3.724, 12.563], [2.859, 7.511, 6.59], [8.083, 7.342, 12.266], [9.984, 9.557, 5.99], [8.624, 3.564, 15.801], [9.77, 0.587, 6.482], [9.189, 4.102, 21.419], [2.196, 9.353, 21.426], [7.439, 10.766, 21.904], [3.939, 1.707, 23.433], [3.965, 4.671, 15.947], [7.678, 8.679, 16.974], [2.15, 4.217, 19.348], [5.691, 2.854, 23.007], [5.246, 6.076, 18.001], [0.802, 8.102, 18.78], [3.944, 9.398, 23.384], [2.493, 9.048, 19.428], [7.862, 8.356, 19.14], [2.192, 6.631, 21.616], [7.442, 6.957, 23.428], [10.669, 10.593, 19.799], [7.441, 5.516, 21.903], [2.192, 4.103, 21.422], [7.447, 3.144, 19.702], [5.694, 4.1, 21.42], [3.94, 10.766, 21.908], [7.94, 10.934, 19.775], [9.191, 9.351, 21.422], [0.478, 5.943, 14.939], [0.442, 6.957, 23.431], [5.689, 1.379, 21.619], [7.441, 1.708, 23.429], [6.976, 5.79, 19.784], [1.466, 2.125, 14.367], [2.409, 5.753, 17.879], [9.19, 2.854, 23.004], [3.942, 4.148, 23.378], [3.998, 4.797, 19.845], [2.193, 8.102, 23.008], [2.191, 1.38, 21.618], [0.44, 1.708, 23.431], [3.943, 6.955, 23.429], [3.648, 7.496, 15.893], [6.609, 5.195, 14.708], [8.029, 6.659, 16.856], [0.441, 10.768, 21.907], [3.941, 5.516, 21.903], [9.075, 2.248, 19.67], [9.377, 9.603, 17.603], [5.905, 4.248, 19.132], [5.904, 7.522, 19.344], [9.068, 6.034, 14.531], [0.649, 5.605, 19.676], [7.029, 10.555, 16.285], [5.692, 8.103, 23.004], [2.191, 2.854, 23.006], [0.44, 9.399, 23.382], [3.802, 1.15, 18.049], [3.947, 7.832, 19.605], [4.917, 10.606, 13.74], [9.191, 1.378, 21.616], [4.961, 4.262, 14.367], [5.689, 9.351, 21.42], [7.064, 2.006, 16.753], [2.8, 2.756, 18.217], [5.692, 6.628, 21.614], [10.454, 5.21, 17.016], [7.438, 9.399, 23.379], [3.739, 10.704, 19.808], [7.441, 4.15, 23.381], [5.865, 2.41, 15.006], [0.438, 4.15, 23.378], [0.441, 5.518, 21.904], [9.192, 8.103, 23.008], [9.192, 6.63, 21.617], [10.758, 3.14, 18.895], [10.322, 3.155, 16.906], [0.847, 3.927, 14.941], [8.231, 7.494, 13.999], [7.7, 5.101, 16.109], [3.878, 6.139, 16.913], [6.922, 8.124, 14.933], [8.882, 1.907, 17.667], [8.507, 10.545, 12.576], [6.716, 4.108, 17.243], [10.061, 9.922, 13.204], [0.436, 2.067, 12.629], [4.289, 5.769, 13.304], [9.474, 8.723, 14.388], [0.739, 9.687, 16.48], [0.726, 6.499, 18.034], [4.108, 0.711, 16.056], [2.534, 9.994, 17.66], [5.809, 8.609, 17.609], [0.797, 7.375, 16.289], [0.938, 1.645, 16.231], [0.649, 9.166, 12.074], [5.003, 9.127, 15.45], [1.043, 6.826, 13.241], [9.134, 9.625, 19.452]]}, "run_times": ["melt and quench of 2 cells with the learned potential PET-MAD, 64 runs (167 atoms): 2,115 to 6,260 s each on 4 vCPUs (AMD EPYC, Intel Xeon).", "r²SCAN relaxation in VASP, 127 runs (167 atoms): 898 to 16,058 s each on 16 vCPUs (AMD EPYC, Intel Xeon).", "HSE06 single point in VASP, 4 runs (167 atoms): 1,691 to 2,529 s each on 16 vCPUs (AMD EPYC).", "r²SCAN relaxation in VASP, with no result as it passed its time limit: 24,004 s on 16 vCPUs (AMD EPYC)."]}